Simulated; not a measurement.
{"material": "amorphous Al₅₉Zr₄₁ oxide", "nominal_atomic_percent": {"Al": 21.81, "O": 63.03, "Zr": 15.16}, "how_its_cells_were_made": "The learned potential PET-MAD-S 1.6 cooled 6 melts of about 100 atoms (starting temperature 3400 to 4000 K) at 74 to 89 K/ps, with its pressure corrected to DFT's, to 45% of their starting temperature, and then to 300 K in a few ps. VASP, in r²SCAN+rVV10 without spin, then relaxed each glass's atoms and volume at 0 K. Springs kept the hot anions from pairing. So fast a quench leaves more disorder than a real glass has, and the composition may really crystallise or unmix.", "cell": "Number 5 of 6. One cell's values scatter about the glass's.", "atoms_in_the_cell": {"Al": 22, "O": 63, "Zr": 15}, "structure": {"method": "A learned potential's quench, last relaxed in r²SCAN+rVV10 by our DFT code.", "cubic_cell_side_angstrom": 10.592, "positions_angstrom": {"Al": [[0.15, 2.77, 2.31], [9.29, 2.65, 6.77], [5.29, 4.37, 1.24], [4.79, 0.59, 10.09], [1.16, 7.01, 5.22], [4.31, 3.16, 5.11], [7.7, 7.99, 9.66], [7.98, 6.65, 2.06], [0.16, 8.43, 2.94], [1.18, 3.5, 4.63], [6.63, 7.68, 6.53], [7.23, 5.04, 6.49], [6.31, 2.44, 8.02], [3.52, 2.62, 7.98], [2.77, 2.09, 1.19], [3.44, 8.49, 9.45], [3.01, 9.9, 1.73], [5.51, 6.08, 9.15], [5.62, 5.7, 4.0], [5.92, 9.78, 7.84], [8.67, 7.41, 4.84], [9.6, 7.42, 7.59]], "O": [[9.14, 7.02, 9.24], [3.43, 8.48, 0.64], [6.19, 5.85, 2.27], [2.0, 9.0, 8.67], [8.33, 5.44, 0.77], [8.17, 9.53, 10.31], [0.73, 10.49, 5.78], [9.44, 0.98, 7.35], [6.79, 0.67, 7.87], [9.05, 3.13, 2.62], [9.8, 7.53, 1.57], [4.63, 9.57, 2.63], [2.53, 3.24, 10.37], [2.6, 7.92, 5.59], [8.81, 1.27, 0.67], [0.01, 0.54, 9.51], [10.3, 3.36, 8.25], [3.67, 10.52, 5.08], [4.12, 7.11, 3.29], [1.27, 7.02, 3.38], [6.78, 4.53, 4.85], [0.51, 1.94, 3.87], [10.29, 8.13, 4.8], [6.25, 7.23, 10.29], [5.36, 4.59, 10.02], [9.8, 9.15, 7.41], [1.02, 1.79, 1.16], [7.82, 8.86, 5.44], [6.63, 3.26, 1.89], [2.79, 4.24, 8.01], [5.26, 8.87, 6.56], [0.95, 5.63, 9.18], [1.35, 4.0, 2.88], [6.05, 0.5, 0.7], [4.9, 2.95, 6.81], [5.93, 7.07, 5.02], [6.18, 6.02, 7.53], [8.51, 6.27, 3.63], [10.26, 3.81, 0.39], [0.38, 6.65, 6.86], [7.12, 8.28, 1.98], [7.19, 0.8, 3.07], [7.67, 3.46, 7.11], [10.43, 3.64, 5.83], [4.2, 4.64, 4.1], [1.68, 5.21, 5.23], [4.28, 2.91, 1.61], [3.27, 0.53, 0.35], [5.5, 2.21, 4.22], [1.55, 5.9, 0.99], [1.6, 9.58, 2.79], [7.16, 8.51, 8.07], [2.63, 2.57, 5.2], [4.75, 9.7, 9.13], [4.81, 1.98, 9.04], [9.49, 9.84, 3.17], [8.58, 1.68, 5.22], [3.94, 5.62, 1.23], [8.35, 6.56, 6.44], [7.55, 2.51, 9.45], [3.87, 6.8, 9.1], [3.12, 1.05, 2.67], [2.07, 1.56, 8.15]], "Zr": [[0.93, 10.36, 7.85], [0.75, 2.41, 9.75], [8.52, 0.64, 9.27], [5.14, 7.69, 1.62], [5.23, 1.2, 2.47], [0.98, 4.76, 7.25], [1.98, 0.59, 4.33], [4.2, 8.62, 4.83], [8.1, 10.19, 1.78], [10.27, 5.99, 0.21], [2.57, 5.65, 2.86], [8.21, 3.32, 0.64], [7.53, 2.75, 3.92], [2.79, 5.25, 10.04], [9.29, 10.28, 5.53]]}}, "density": {"method": "The volume that VASP's r²SCAN+rVV10 gave after the learned potential's quench.", "known_error": "It was 4% from the measured density (root mean square) in 45 oxide glasses and dense films.", "g_per_cm3": 4.15}, "thermal_conductivity": {"method": "Calculated by the harmonic theory of Allen and Feldman, in r²SCAN+rVV10 without spin, by our plane-wave PAW DFT code. That relaxed the cell's atoms again at its volume, to 0.003 eV/Å, and found its force constants by perturbation theory, at 500 eV and Γ. They were interpolated to 4×4×4 wavevectors, with the long-ranged forces of the Born charges. A mode's diffusivity sums its couplings to the others by the heat flux, and we gave that sum's delta function a Gaussian's standard deviation of 1.4 meV, which is four spacings of the lower half of the modes. The modes have Bose–Einstein statistics, and the structure is frozen at every temperature. Anharmonicity, the long free paths of sound waves, any electrons' heat and a film's interfaces are left out.", "known_error": "It usually reads low, and it failed its check on films. For about 55 bulk oxide glasses at room temperature, it gave a median 0.8 of the measured value, and 0.65 to 1.1 for eight in ten. About a quarter of those were measured as diffusivities, which we multiplied by our own heat capacities. For 19 oxide and nitride films the median was 0.8 too, but that range was 0.5 to 1.6, and it predicted the changes between one laboratory's films no better than assuming none. In–Zn and In–Ga–Zn oxides read 0.45 to 0.75, and no oxide of Hf or Zr could be checked. Other temperatures are nearly unchecked, and the cold values can be much lower still, as Si₃N₄'s was at 100 K.", "at_300_k_w_per_m_k": 1.06, "along_x_y_and_z_at_300_k_w_per_m_k": [1.09, 1.02, 1.07], "by_temperature_w_per_m_k": {"100 K": 0.442, "150 K": 0.666, "200 K": 0.839, "250 K": 0.966, "300 K": 1.06, "400 K": 1.18, "500 K": 1.25, "600 K": 1.29}}, "dielectric_response": {"method": "Perturbation theory in r²SCAN+rVV10 by our DFT code, on a shifted 2×2×2 mesh, with the ions' part from the harmonic modes at Γ. One soft mode can dominate that part in a cell.", "known_error": "These weren't themselves checked against measurements. In 356 oxide cells both constants were a median 2% above those of a method in VASP, whose static constant erred by about 25% against measured oxides. That one was 1.6 to 1.8 times too high for five of nine films with much La or Zr, and only 0.4 to 0.6 of the four highest measured constants, those of Nb₂O₅, SrTa₂O₆, LaLuO₃ and a bismuth borate.", "electronic_dielectric_constant": 3.55, "static_dielectric_constant": 13.3, "mean_born_charges_e": {"Al": 2.91, "O": -2.14, "Zr": 4.73}}, "run_times": ["r²SCAN+rVV10 relaxation, perturbation theory with a field and Allen–Feldman sums in our DFT code (100 atoms): 457 s on 16 vCPUs (AMD EPYC)."]}